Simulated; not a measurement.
{"material": "monolayer InSe on Nb₂CS₂", "family": "contacts to monolayer semiconductors", "design": {"channel": "InSe", "contact": "Nb2CS2", "face": null}, "system": "monolayer InSe on Nb₂CS₂", "channel": "InSe", "contact": "Nb₂CS₂", "contact_structure": "sulfur-ended MXene", "contact_face": "(0001)", "method": "One unstrained sheet on a slab of the contact, relaxed in r²SCAN+rVV10 by our DFT code, with 0.1 eV of Gaussian smearing, from a structure that the learned potential PET-MAD had chosen and relaxed. The free sheet's HSE06 band edges, with spin–orbit shifts from r²SCAN in VASP, are placed by the electrostatic potential at the sheet's innermost atoms. The values are the cells' weighted mean.", "check_against_measurements": {"summary": "Against published spectra of 18 monolayers on clean conductors (such as those of Bruix et al.), hole barriers were 0.20 eV off (root mean square, and 0.64 at worst), and the change from one channel to another 0.13 eV off, while three monolayer transistors' electron barriers (Xing et al. and Liu et al.) were 0.16 to 0.63 eV under the calculated ones. The change from one contact to another is much less sure: in those spectra it was 0.23 eV off, no better than predicting no change (0.20), and in devices, mostly of thicker flakes that were calculated as one sheet, it was 0.34 eV off against 0.42, a gain that rests on one laboratory's series, with only 5 of 14 large calculated changes measured at half their size or more. One more measured contact gave no result, as its relaxation didn't settle. A later comparison, with one spectrum each of MoSSe, WSSe, PtTe₂, phosphorene, arsenene and PbI₂ (such as that of Sakano et al.), was worse: their hole barriers were 0.38 eV off (0.73 for phosphorene), and a change of channel 0.41 eV, against 0.73 for predicting none. Beyond those, only the dichalcogenides of Mo and W, PtSe₂, InSe and GaSe were compared. The other properties, the metallic compounds and most of the other contacts weren't.", "properties": {"electron barrier": {"bar": "missed, with an error of 0.23 eV in a change of contact in spectra, against 0.20 for predicting no change, though it met the bar in devices and, over all the spectra, for a change of channel", "least_change_taken_as_resolved": "0.45 eV"}, "hole barrier": {"bar": "missed, with an error of 0.23 eV in a change of contact in spectra, against 0.20 for predicting no change, though it met the bar in devices and, over all the spectra, for a change of channel", "least_change_taken_as_resolved": "0.45 eV"}}, "failed": {"a barrier's change between two contacts, against spectra": "an error in a change of 0.23 eV, against a bar of 0.40 and 0.20 for predicting no change, though it beat that against devices"}}, "limits": "This is an ideal, clean and static contact to an undoped sheet, unlike a metal that is evaporated straight onto one. The free sheet's edges are moved rigidly, which leaves out the contact's screening of the gap and the mixing of their states. Barriers read from transistors can be far lower. Only pure Fe, Co and Ni have spin, and no charge density wave is looked for, though a contact's free top layer can relax into one. The sheet can shift one thin slab's work function by up to about 0.3 eV.", "definitions": "The electron barrier is the sheet's conduction edge less the Fermi level, and the hole barrier the Fermi level less its valence edge. The spacing is between the two facing planes of atoms. The work of separation parts the two without letting either relax.", "free_sheet": {"structure": "GaSe type", "lattice_A": [4.007, 4.007], "ionisation_energy_eV": 6.473, "electron_affinity_eV": 4.061}, "values": {"electron_barrier_eV": 1.57, "hole_barrier_eV": 0.842, "work_function_of_slab_underside_eV": 5.879, "vacuum_level_change_on_adding_sheet_eV": -0.243, "rigid_work_of_separation_J_per_m2": 0.257, "spacing_between_outer_planes_A": 3.312}, "cells": [{"contact_thickness": "2 layers", "contact_strains": [0.0168, 0.0168], "area_A2": 125.15, "weight": 1, "values": {"electron_barrier_eV": 1.57, "hole_barrier_eV": 0.842, "work_function_of_slab_underside_eV": 5.879, "vacuum_level_change_on_adding_sheet_eV": -0.243, "rigid_work_of_separation_J_per_m2": 0.257, "spacing_between_outer_planes_A": 3.312}, "largest_force_eV_per_A": 0.009, "structure_from_learned_potential": {"cell_A": [[12.021, 0.0, 0.0], [-6.011, 10.411, 0.0], [0.0, 0.0, 37.087]], "symbols": ["In", "In", "Se", "Se", "In", "In", "Se", "Se", "In", "In", "Se", "Se", "In", "In", "Se", "Se", "In", "In", "Se", "Se", "In", "In", "Se", "Se", "In", "In", "Se", "Se", "In", "In", "Se", "Se", "In", "In", "Se", "Se", "S", "S", "S", "S", "S", "S", "S", "S", "S", "S", "S", "S", "S", "Nb", "Nb", "Nb", "Nb", "Nb", "Nb", "Nb", "Nb", "Nb", "Nb", "Nb", "Nb", "Nb", "C", "C", "C", "C", "C", "C", "C", "C", "C", "C", "C", "C", "C", "Nb", "Nb", "Nb", "Nb", "Nb", "Nb", "Nb", "Nb", "Nb", "Nb", "Nb", "Nb", "Nb", "S", "S", "S", "S", "S", "S", "S", "S", "S", "S", "S", "S", "S", "S", "S", "S", "S", "S", "S", "S", "S", "S", "S", "S", "S", "S", "Nb", "Nb", "Nb", "Nb", "Nb", "Nb", "Nb", "Nb", "Nb", "Nb", "Nb", "Nb", "Nb", "C", "C", "C", "C", "C", "C", "C", "C", "C", "C", "C", "C", "C", "Nb", "Nb", "Nb", "Nb", "Nb", "Nb", "Nb", "Nb", "Nb", "Nb", "Nb", "Nb", "Nb", "S", "S", "S", "S", "S", "S", "S", "S", "S", "S", "S", "S", "S"], "positions_A": [[6.219, 2.853, 28.785], [6.23, 2.846, 25.984], [6.212, 5.168, 30.071], [6.21, 5.163, 24.717], [4.205, 6.323, 28.786], [4.212, 6.318, 25.985], [4.213, 8.631, 30.087], [4.224, 8.631, 24.716], [2.213, 9.792, 28.798], [2.229, 9.782, 25.998], [2.203, 12.105, 30.087], [2.216, 12.089, 24.717], [10.22, 2.843, 28.798], [10.224, 2.827, 25.998], [10.216, 5.165, 30.069], [10.211, 5.138, 24.733], [8.213, 6.325, 28.78], [8.214, 6.322, 25.98], [8.224, 8.638, 30.069], [8.227, 8.65, 24.732], [6.211, 9.793, 28.796], [6.217, 9.792, 25.997], [6.218, 12.106, 30.086], [6.218, 12.098, 24.718], [14.23, 2.844, 28.785], [14.239, 2.832, 25.984], [14.228, 5.158, 30.072], [14.24, 5.141, 24.716], [12.225, 6.312, 28.78], [12.233, 6.292, 25.98], [12.227, 8.626, 30.07], [12.257, 8.613, 24.732], [10.23, 9.793, 28.781], [10.249, 9.788, 25.981], [10.227, 12.105, 30.072], [10.243, 12.102, 24.715], [0.0, -0.009, 21.404], [3.228, 0.793, 21.396], [0.928, 3.206, 21.403], [-1.38, 5.613, 21.379], [-3.698, 7.995, 21.38], [6.468, 1.603, 21.404], [4.16, 4.003, 21.404], [1.845, 6.415, 21.396], [-0.476, 8.812, 21.381], [9.715, 2.407, 21.404], [7.407, 4.802, 21.394], [5.086, 7.2, 21.403], [2.766, 9.611, 21.405], [6.472, 8.538, 19.792], [-2.316, 9.342, 19.785], [1.385, 1.333, 19.796], [-0.921, 3.736, 19.792], [-3.234, 6.135, 19.783], [0.924, 10.145, 19.794], [4.622, 2.134, 19.796], [2.314, 4.539, 19.796], [0.002, 6.944, 19.784], [10.173, 0.532, 19.8], [7.863, 2.933, 19.795], [5.551, 5.335, 19.796], [3.238, 7.742, 19.796], [-4.168, 9.879, 18.624], [5.084, 0.271, 18.625], [2.772, 2.671, 18.629], [0.463, 5.073, 18.624], [-1.851, 7.476, 18.619], [8.324, 1.069, 18.628], [6.01, 3.47, 18.629], [3.698, 5.875, 18.629], [1.388, 8.281, 18.625], [-0.465, 1.868, 18.628], [9.248, 4.268, 18.624], [6.932, 6.674, 18.624], [4.621, 9.079, 18.628], [-0.003, 0.0, 17.458], [3.233, 0.803, 17.457], [0.924, 3.203, 17.458], [-1.387, 5.605, 17.454], [-3.703, 8.008, 17.454], [6.471, 1.602, 17.458], [4.16, 4.004, 17.458], [1.85, 6.408, 17.456], [-0.464, 8.812, 17.454], [9.708, 2.401, 17.458], [7.395, 4.803, 17.456], [5.083, 7.207, 17.458], [2.773, 9.611, 17.458], [6.473, 8.542, 15.857], [-2.312, 9.343, 15.857], [1.387, 1.335, 15.857], [-0.925, 3.737, 15.857], [-3.236, 6.14, 15.857], [0.925, 10.144, 15.857], [4.624, 2.136, 15.857], [2.312, 4.538, 15.857], [0.0, 6.941, 15.857], [10.172, 0.534, 15.857], [7.86, 2.936, 15.857], [5.548, 5.339, 15.857], [3.236, 7.741, 15.857], [0.0, 0.0, 12.546], [3.236, 0.801, 12.546], [0.925, 3.203, 12.546], [-1.387, 5.606, 12.546], [-3.699, 8.008, 12.546], [6.473, 1.602, 12.546], [4.161, 4.004, 12.546], [1.849, 6.407, 12.546], [-0.462, 8.809, 12.546], [9.71, 2.402, 12.546], [7.398, 4.805, 12.546], [5.086, 7.208, 12.546], [2.774, 9.61, 12.546], [6.473, 8.542, 10.945], [-2.312, 9.343, 10.945], [1.387, 1.335, 10.945], [-0.925, 3.737, 10.945], [-3.236, 6.14, 10.945], [0.925, 10.144, 10.945], [4.624, 2.136, 10.945], [2.312, 4.538, 10.945], [0.0, 6.941, 10.945], [10.172, 0.534, 10.945], [7.86, 2.936, 10.945], [5.548, 5.339, 10.945], [3.236, 7.741, 10.945], [-4.161, 9.877, 9.772], [5.086, 0.267, 9.772], [2.774, 2.669, 9.772], [0.462, 5.072, 9.772], [-1.849, 7.474, 9.772], [8.322, 1.068, 9.772], [6.011, 3.47, 9.772], [3.699, 5.873, 9.772], [1.387, 8.275, 9.772], [-0.462, 1.869, 9.772], [9.247, 4.271, 9.772], [6.935, 6.674, 9.772], [4.624, 9.076, 9.772], [0.0, 0.0, 8.604], [3.236, 0.801, 8.604], [0.925, 3.203, 8.604], [-1.387, 5.606, 8.604], [-3.699, 8.008, 8.604], [6.473, 1.602, 8.604], [4.161, 4.004, 8.604], [1.849, 6.407, 8.604], [-0.462, 8.809, 8.604], [9.71, 2.402, 8.604], [7.398, 4.805, 8.604], [5.086, 7.208, 8.604], [2.774, 9.61, 8.604], [6.473, 8.542, 7.0], [-2.312, 9.343, 7.0], [1.387, 1.335, 7.0], [-0.925, 3.737, 7.0], [-3.236, 6.14, 7.0], [0.925, 10.144, 7.0], [4.624, 2.136, 7.0], [2.312, 4.538, 7.0], [0.0, 6.941, 7.0], [10.172, 0.534, 7.0], [7.86, 2.936, 7.0], [5.548, 5.339, 7.0], [3.236, 7.741, 7.0]]}, "structure_after_dft": {"cell_A": [[12.021, 0.0, 0.0], [-6.011, 10.411, 0.0], [0.0, 0.0, 37.087]], "symbols": ["In", "In", "Se", "Se", "In", "In", "Se", "Se", "In", "In", "Se", "Se", "In", "In", "Se", "Se", "In", "In", "Se", "Se", "In", "In", "Se", "Se", "In", "In", "Se", "Se", "In", "In", "Se", "Se", "In", "In", "Se", "Se", "S", "S", "S", "S", "S", "S", "S", "S", "S", "S", "S", "S", "S", "Nb", "Nb", "Nb", "Nb", "Nb", "Nb", "Nb", "Nb", "Nb", "Nb", "Nb", "Nb", "Nb", "C", "C", "C", "C", "C", "C", "C", "C", "C", "C", "C", "C", "C", "Nb", "Nb", "Nb", "Nb", "Nb", "Nb", "Nb", "Nb", "Nb", "Nb", "Nb", "Nb", "Nb", "S", "S", "S", "S", "S", "S", "S", "S", "S", "S", "S", "S", "S", "S", "S", "S", "S", "S", "S", "S", "S", "S", "S", "S", "S", "S", "Nb", "Nb", "Nb", "Nb", "Nb", "Nb", "Nb", "Nb", "Nb", "Nb", "Nb", "Nb", "Nb", "C", "C", "C", "C", "C", "C", "C", "C", "C", "C", "C", "C", "C", "Nb", "Nb", "Nb", "Nb", "Nb", "Nb", "Nb", "Nb", "Nb", "Nb", "Nb", "Nb", "Nb", "S", "S", "S", "S", "S", "S", "S", "S", "S", "S", "S", "S", "S"], "positions_A": [[6.224, 2.85, 28.662], [6.227, 2.854, 25.874], [6.21, 5.162, 29.943], [6.206, 5.172, 24.602], [4.208, 6.318, 28.663], [4.202, 6.321, 25.874], [4.216, 8.626, 29.951], [4.219, 8.634, 24.596], [2.218, 9.789, 28.673], [2.228, 9.79, 25.888], [2.208, 12.101, 29.951], [2.212, 12.095, 24.596], [10.226, 2.838, 28.673], [10.222, 2.827, 25.888], [10.22, 5.156, 29.942], [10.207, 5.149, 24.638], [8.215, 6.32, 28.674], [8.204, 6.324, 25.892], [8.225, 8.637, 29.942], [8.228, 8.65, 24.637], [6.214, 9.789, 28.673], [6.208, 9.796, 25.888], [6.223, 12.101, 29.95], [6.215, 12.099, 24.596], [14.236, 2.838, 28.662], [14.238, 2.832, 25.873], [14.236, 5.15, 29.943], [14.23, 5.142, 24.6], [12.23, 6.307, 28.673], [12.233, 6.295, 25.89], [12.236, 8.624, 29.943], [12.248, 8.615, 24.634], [10.235, 9.791, 28.673], [10.246, 9.798, 25.89], [10.233, 12.106, 29.943], [10.243, 12.103, 24.598], [0.001, -0.007, 21.306], [3.23, 0.794, 21.298], [0.927, 3.209, 21.305], [-1.381, 5.614, 21.281], [-3.696, 7.998, 21.281], [6.468, 1.601, 21.306], [4.162, 4.004, 21.311], [1.846, 6.416, 21.298], [-0.473, 8.811, 21.283], [9.716, 2.407, 21.306], [7.408, 4.803, 21.296], [5.09, 7.202, 21.305], [2.768, 9.612, 21.307], [6.473, 8.54, 19.701], [-2.316, 9.343, 19.692], [1.384, 1.336, 19.705], [-0.923, 3.739, 19.7], [-3.234, 6.136, 19.691], [0.923, 10.144, 19.702], [4.62, 2.135, 19.705], [2.313, 4.541, 19.705], [0.002, 6.945, 19.692], [10.172, 0.534, 19.708], [7.861, 2.933, 19.704], [5.551, 5.336, 19.704], [3.239, 7.743, 19.705], [-4.165, 9.878, 18.521], [5.085, 0.269, 18.522], [2.773, 2.67, 18.527], [0.465, 5.072, 18.521], [-1.85, 7.475, 18.514], [8.324, 1.067, 18.525], [6.01, 3.468, 18.526], [3.7, 5.874, 18.526], [1.39, 8.279, 18.521], [-0.463, 1.868, 18.525], [9.249, 4.267, 18.52], [6.934, 6.671, 18.521], [4.623, 9.077, 18.525], [-0.001, 0.0, 17.347], [3.234, 0.803, 17.345], [0.926, 3.204, 17.347], [-1.385, 5.605, 17.341], [-3.701, 8.007, 17.341], [6.472, 1.602, 17.347], [4.161, 4.004, 17.348], [1.853, 6.408, 17.345], [-0.462, 8.812, 17.341], [9.71, 2.401, 17.347], [7.397, 4.801, 17.345], [5.086, 7.206, 17.347], [2.775, 9.611, 17.348], [6.473, 8.542, 15.747], [-2.312, 9.343, 15.747], [1.387, 1.335, 15.747], [-0.925, 3.737, 15.747], [-3.236, 6.14, 15.747], [0.925, 10.144, 15.747], [4.624, 2.136, 15.747], [2.312, 4.538, 15.747], [0.0, 6.941, 15.747], [10.172, 0.534, 15.747], [7.86, 2.936, 15.747], [5.548, 5.339, 15.747], [3.236, 7.741, 15.747], [0.0, 0.0, 12.721], [3.236, 0.801, 12.721], [0.925, 3.203, 12.721], [-1.387, 5.606, 12.721], [-3.699, 8.008, 12.721], [6.473, 1.602, 12.721], [4.161, 4.004, 12.721], [1.849, 6.407, 12.721], [-0.462, 8.809, 12.721], [9.71, 2.402, 12.721], [7.398, 4.805, 12.721], [5.086, 7.208, 12.721], [2.774, 9.61, 12.721], [6.473, 8.542, 11.123], [-2.312, 9.343, 11.123], [1.387, 1.335, 11.123], [-0.925, 3.737, 11.123], [-3.236, 6.14, 11.123], [0.925, 10.144, 11.123], [4.624, 2.136, 11.123], [2.312, 4.538, 11.123], [0.0, 6.941, 11.123], [10.172, 0.534, 11.123], [7.86, 2.936, 11.123], [5.548, 5.339, 11.123], [3.236, 7.741, 11.123], [-4.161, 9.877, 9.945], [5.086, 0.267, 9.945], [2.774, 2.669, 9.945], [0.462, 5.072, 9.945], [-1.849, 7.474, 9.945], [8.322, 1.068, 9.945], [6.011, 3.47, 9.945], [3.699, 5.873, 9.945], [1.387, 8.275, 9.945], [-0.462, 1.869, 9.945], [9.247, 4.271, 9.945], [6.935, 6.674, 9.945], [4.624, 9.076, 9.945], [0.0, 0.0, 8.768], [3.236, 0.801, 8.768], [0.925, 3.203, 8.768], [-1.387, 5.606, 8.768], [-3.699, 8.008, 8.768], [6.473, 1.602, 8.768], [4.161, 4.004, 8.768], [1.849, 6.407, 8.768], [-0.462, 8.809, 8.768], [9.71, 2.402, 8.768], [7.398, 4.805, 8.768], [5.086, 7.208, 8.768], [2.774, 9.61, 8.768], [6.473, 8.542, 7.169], [-2.312, 9.343, 7.169], [1.387, 1.335, 7.169], [-0.925, 3.737, 7.169], [-3.236, 6.14, 7.169], [0.925, 10.144, 7.169], [4.624, 2.136, 7.169], [2.312, 4.538, 7.169], [0.0, 6.941, 7.169], [10.172, 0.534, 7.169], [7.86, 2.936, 7.169], [5.548, 5.339, 7.169], [3.236, 7.741, 7.169]]}}], "run_times": ["starting structure from the learned potential PET-MAD (166 atoms): 53 s on 16 vCPUs (Intel Xeon).", "r²SCAN+rVV10 relaxation in our DFT code (166 atoms): 1,134 s on 60 vCPUs (AMD EPYC).", "r²SCAN+rVV10 single point in our DFT code (166 atoms): 281 s on 60 vCPUs (AMD EPYC).", "r²SCAN+rVV10 single points on the whole and its two parts in our DFT code (166 atoms): 330 s on 60 vCPUs (AMD EPYC)."]}